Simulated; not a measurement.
{"property": "XPS core-level shifts at a defect", "host": "β-Si₃N₄", "formula": "Si3N4", "space_group": "P6_3/m", "defect": "Ge on a site of Si next to P on a site of Si", "symbol": "Ge_Si–P_Si(-1)", "charge": -1, "series": ["Core-level shifts of P in β-Si₃N₄", "Core-level shifts of Ge in β-Si₃N₄", "Core-level shifts of the host's atoms around a guest on a site of Si next to P on a site of Si in β-Si₃N₄"], "method": "Every value is calculated by DFT, and not measured, in the plane-wave PAW program VASP 6.6.1. The cell has 168 sites, on a lattice from r²SCAN in our DFT code, with one mean-value k-point, a cutoff of 410 eV, a finer grid for the density than usual and the PAW files Ge_d_GW, N, P_GW and Si_GW. The start is the lowest state of this charge in an earlier search of many sites, shapes and spins, in r²SCAN and HSE06. Its relaxation is in the meta-GGA r²SCAN, as a closed shell. That state's bonds, charges and core levels are used to choose at most three atoms, within 5.5 Å of the defect. On that structure, r²SCAN, the screened hybrid HSE06 and the GGA PBEsol give each one's binding energy as the difference of two total energies (ΔSCF), without and with a whole core hole. Its electron leaves the cell, the valence electrons relax, and the atoms and the other core electrons are held. The hole has no spin, and there is no spin–orbit coupling. Such an energy holds a constant of the PAW file, so only its shift is given, from a reference in the same supercell. Our own code aligns each cell with the perfect one by its far atoms' core levels, and takes out the potential of a charged defect's images, as Kumagai and Oba's point charges (Phys. Rev. B 89, 195205) in the crystal's calculated static permittivity. Bader charges are from critic2, with the smooth valence density summed in the whole density's basins, so they can differ from all-electron ones. The warm-ups start from neutral atoms' density, which in a charged cell draws a harmless warning from VASP's mixer (BRMIX).", "definitions": "A positive shift is to a higher binding energy. It's that between two peaks of one sample, with one Fermi level, in the limit of few defects. A defect that moves the Fermi level also moves all the peaks together, which isn't counted. A charged defect's own potential is counted, with no screening by free carriers or by a nearby defect of the other sign. The initial-state part is from the Kohn–Sham core level in the ground state, and the screening part is the rest, which is negative where the electrons screen the hole better than at the reference. The final state is the one that an SCF with a closed shell reached, and there are no satellites, widths or intensities. Few atoms lie beside a dilute defect, so a shift doesn't show that its peak could be seen. A small v is a vacancy.", "lab_check": "This method missed its lab check, whose mark was a mean miss of 25%. On 36 shifts of a host's atom with one or two known bonds changed, r²SCAN's mean miss was 0.63 eV, or 56% of the measured shifts' mean size (59% in HSE06 and 52% in PBEsol). Of the 34 that were measured at 0.3 eV or more, it gave 33 the right sign and 1 almost no shift, but it gave the smaller shift of Si–H in silicon the wrong sign. All are lines of O, C, Si, Ge or As, so no metal's line was checked, and none was measured at a lone defect in a bulk crystal. They are of the same bond at a surface, at an interface or in a film, where its strain, screening and charge differ. Our shift was too large in 13 of the 14 where our defect was charged (mostly O–H), and too small in 15 of the 22 where it was neutral. On 6 shifts between two forms of a guest, mostly in heavily doped or implanted samples, r²SCAN's mean miss was 2.55 eV (89%), with every sign right. Most of that miss is from two shifts in SiO₂ between forms of opposite charge, which it made about 2.5 times too large.", "known_error": "In our tests in r²SCAN, a cell about twice as large moved 35 shifts at 16 charged defects by a mean 0.02 eV (1.5% of their mean size) and at most 0.08, and 12 shifts at 6 neutral ones by a mean 0.04 eV (6%) and at most 0.15, at a deep defect in silicon. A cutoff of 600 eV with harder PAW files for the light elements moved 20 shifts by a mean 0.01 eV (0.7%). Like atoms' core levels in the perfect cells differ by up to 0.04 eV, and mostly by under 0.01, so a shift of under 0.1 eV means little. Searching 61 defects again, with three times the random moves, found a lower state at 7 of their 183 stable charges (4%).", "notes": ["In our tests on a few gas molecules, the frozen core of this PAW file for P made P 2p shifts about 8% larger than all-electron ΔSCF's in PySCF."], "lines": [{"line": "P 2p", "atom": "P1", "which": "the defect's own P", "neighbours_in_r²SCAN": "3 N at 1.73 to 1.77 Å", "Bader_charge_in_r²SCAN_e": 2.03, "against": "the line of P_Si(+1) in the same crystal", "shift_eV": {"r²SCAN": -3.44, "HSE06": -3.45, "PBEsol": -3.22}, "agreement_between_methods": "The three methods agree on the sign. They span 0.23 eV, or 7% of their mean size.", "parts_in_r²SCAN_eV": {"initial_state": -3.37, "screening": -0.07}, "alignment_and_images_included_in_r²SCAN_eV": -0.86, "reference_sites_in_r²SCAN": [{"neighbours": "4 N at 1.65 to 1.66 Å", "Bader_charge_e": 3.5}]}, {"line": "Ge 2p", "atom": "Ge2", "which": "the defect's own Ge", "neighbours_in_r²SCAN": "4 N at 1.82 to 1.86 Å", "Bader_charge_in_r²SCAN_e": 2.19, "against": "the line of Ge_Si(0) in the same crystal", "shift_eV": {"r²SCAN": -0.44, "HSE06": -0.42, "PBEsol": -0.45}, "agreement_between_methods": "The three methods agree on the sign. They span 0.03 eV, or 7% of their mean size.", "parts_in_r²SCAN_eV": {"initial_state": -0.38, "screening": -0.06}, "alignment_and_images_included_in_r²SCAN_eV": -0.42, "reference_sites_in_r²SCAN": [{"neighbours": "4 N at 1.82 Å", "Bader_charge_e": 2.19}]}, {"line": "N 1s", "atom": "N3", "which": "the N whose bonds the defect changes most, or one of several such, which is on or near a site of its own, 1.7 Å from the nearest part of the defect", "neighbours_in_r²SCAN": "1 Si at 1.73 Å, 1 P at 1.74 Å and 1 Ge at 1.83 Å", "Bader_charge_in_r²SCAN_e": -1.99, "against": "the line of N on the same kind of site in the perfect crystal", "shift_eV": {"r²SCAN": -0.47, "HSE06": -0.46, "PBEsol": -0.45}, "shift_from_the_mean_line_of_all_its_sites_eV": {"r²SCAN": -0.37, "HSE06": -0.36, "PBEsol": -0.36}, "agreement_between_methods": "The three methods agree on the sign. They span 0.02 eV, or 4% of their mean size.", "parts_in_r²SCAN_eV": {"initial_state": -0.05, "screening": -0.42}, "alignment_and_images_included_in_r²SCAN_eV": -0.44, "reference_sites_in_r²SCAN": [{"is_this_atom's": true, "share": 0.75, "neighbours": "3 Si at 1.73 to 1.74 Å", "Bader_charge_e": -2.33, "shift_from_the_mean_eV": 0.1}, {"share": 0.25, "neighbours": "3 Si at 1.73 Å", "Bader_charge_e": -2.33, "shift_from_the_mean_eV": -0.3}]}], "structure_in_r²SCAN": {"shape": "One P lies between the sites, with 3 N at 1.73 to 1.77 Å. One Ge lies on a 4-fold site of Si, with 4 N at 1.82 to 1.86 Å. A 4-fold site of Si is empty, 1.44 Å from the P and 2.79 Å from the Ge. Those two atoms are 3.18 Å apart.", "largest_force_eV_per_Å": 0.03, "triplet_above_the_closed_shell_at_this_structure_and_k_point_eV": 3.6, "nearest_and_most_shifted_atoms": {"columns": "atom, x, y and z (Å from the defect's middle), Bader charge (e), and initial-state shift (eV; Ge 2p, N 1s, P 2p and Si 2p) from its own site in the perfect crystal, or for one of the defect's own atoms from its reference", "rows": ["P1 0.809 0.518 -0.958 +2.03 -3.37", "Ge2 -0.401 -0.262 1.873 +2.19 -0.38", "N3 0.635 -0.568 0.397 -1.99 -0.05", "N4 -0.599 1.518 -0.920 -2.25 -0.12", "N5 0.590 -0.555 -2.346 -2.22 -0.27", "N6 -2.071 -0.971 1.996 -2.09 -0.34", "N7 -2.081 -0.976 -0.899 -2.23 -2.88", "N8 -0.620 1.553 1.969 -2.13 -0.35", "N9 0.474 -0.709 3.458 -2.12 -0.24", "N10 2.936 -1.038 -0.936 -2.32 -0.35", "Si11 2.081 -1.454 -2.397 +3.11 -0.38", "Si12 2.106 -1.464 0.532 +3.11 -0.42", "Si13 -0.653 2.469 -2.378 +3.11 -0.38", "Si14 -0.391 -0.230 -3.742 +3.10 -0.31", "Si15 -0.652 2.485 0.529 +3.11 -0.46", "Si16 -3.338 0.054 -0.909 +3.10 -1.47", "Si17 -2.209 -2.595 -0.912 +3.10 -1.49", "N18 -0.633 -3.386 -0.917 -2.33 -0.77", "N19 -3.431 1.067 0.538 -2.34 -0.69", "N20 -3.008 -3.226 0.541 -2.34 -0.75", "N21 -3.004 -3.197 -2.376 -2.34 -0.73", "N22 -4.863 -0.857 -0.912 -2.34 -0.86"]}, "references": {"Ge_Si(0)": "One Ge lies on a 4-fold site of Si, with 4 N at 1.82 Å.", "P_Si(+1)": "One P lies on a 4-fold site of Si, with 4 N at 1.65 to 1.66 Å."}, "primitive_cell_Å": ["0.0000 0.0000 -2.9061", "3.8027 -6.5865 0.0000", "-7.6055 0.0000 0.0000"], "supercell_matrix": [[0, 2, 1], [0, 1, -1], [-4, -1, 0]], "nearest_image_Å": 13.2}, "run_times": ["r²SCAN relaxation in VASP, with core levels and a triplet's single point, 3 runs (168 atoms): 587 to 850 s each on 16 vCPUs (AMD EPYC, Intel Xeon).", "r²SCAN relaxation of the perfect cell in VASP, with core levels (168 atoms): 312 s on 16 vCPUs (AMD EPYC).", "r²SCAN single point in VASP, and its Bader charges in critic2, 4 runs (168 atoms): 335 to 428 s each on 16 vCPUs (AMD EPYC, Intel Xeon).", "r²SCAN single points without a core hole and with each, in VASP, from a semilocal warm-up, 4 runs (168 atoms): 261 to 2,078 s each on 16 vCPUs (AMD EPYC, Intel Xeon).", "HSE06 single point without a core hole, in VASP, from a semilocal warm-up, 4 runs (168 atoms): 697 to 982 s each on 16 vCPUs (AMD EPYC, Intel Xeon).", "HSE06 single point with a core hole, in VASP, from a semilocal warm-up, 7 runs (168 atoms): 804 to 1,192 s each on 16 vCPUs (AMD EPYC, Intel Xeon).", "PBEsol single points without a core hole and with each, in VASP, from a semilocal warm-up, 4 runs (168 atoms): 185 to 465 s each on 16 vCPUs (AMD EPYC, Intel Xeon).", "PBEsol single point without a core hole, in VASP, from a semilocal warm-up (168 atoms): 283 s on 16 vCPUs (AMD EPYC)."]}